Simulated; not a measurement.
{"formula": "Y4O4Te3", "space_group": "Amm2", "property": "large polarons", "method": {"name": "r²SCAN, by Fröhlich's model and Feynman's solution of it, from the band masses, the Born charges and the vibrations at Γ", "program": "dft", "known_error": "In our tests on six simple semiconductors and halides, the electrons' coupling lay within 20% of the value that follows from measurements in five (listed by Devreese, arXiv:cond-mat/0004497) and was half of it in CuCl (whose measured phonon we took from memory), and holes, edges of d or f bands and compounds of Pb, Bi or Po weren't tested."}, "notes": ["Spin–orbit coupling is left out. Where an edge is made of the levels of Te, other than s levels, it can change that carrier's mass severalfold, and the other values change with the mass.", "Masses are in electron masses, at the polar phonons' energy from each band edge, and α is the Fröhlich coupling. The model leaves out short-range forces, which can trap a carrier whatever its α.", "Here k is in the reciprocal vectors of the cell that is given."], "caution": "Some of these results are doubtful; see the notes after them.", "structure": {"cell": {"a": 8.764, "b": 3.943, "c": 12.937}, "sites": [["Y", "2a", 0, 0, 0], ["Y", "2b", 0.5, 0, 0.0174], ["Y", "4c", 0.2391, 0, 0.6583], ["O", "2a", 0, 0, 0.5751], ["O", "2b", 0.5, 0, 0.6037], ["O", "4c", 0.245, 0, 0.0743], ["Te", "2a", 0, 0, 0.2959], ["Te", "4c", 0.3409, 0, 0.3462]], "relaxed_in": "r²SCAN", "starting_structure": "a calculated one from the Alexandria database"}, "values": {"electron_frohlich_coupling": null, "electron_polaron_binding_meV": null, "electron_polaron_mass_m_e": null, "hole_frohlich_coupling": null, "hole_polaron_binding_meV": null, "hole_polaron_mass_m_e": null, "mean_longitudinal_polar_phonon_meV": null}, "ground_state": {"method": "r²SCAN", "program": "dft", "energy_above_hull_meV_per_atom": 105, "magnetic_order": "none"}, "notes_on_the_results": {"notes": ["A vibration at Γ is too near zero to tell whether the crystal would distort. It lies at 15i cm⁻¹, and its kinetic energy is 98% Te.", "ε∞ is 11.30. What follows is for the undistorted crystal, and leaves out any vibration that stays imaginary with the long wave's own field. By the others, 1/ε∞ − 1/ε₀, as a mean over directions, is 0.0721. The longitudinal polar modes that screen most lie between 6 and 63 meV. One mean stands for them only roughly. Of all this, only ε∞ counts as a value.", "Electrons, at the zone-boundary point k = (0.5, 0, 1): the conductivity mass is 0.31, and α uses ⟨√m⟩² = 0.60. Summed over the polar modes, α is 1.51, and with a mean phonon of 30 meV the length √(ħ/2mω) is 14.5 Å. The polaron is bound by 46.5 meV, and its mass is 0.51. With the band's anisotropy, the coupling is taken to add to the polaron's mass as α = 2.43 would in a round band. By direction and band, the masses run from about 0.11 to 3.5 or more, so one mass stands for them only roughly. None of these numbers for the electrons counts as a value, since the crystal may distort, and since in r²SCAN another valley at the zone-boundary point k = (0.5, 0, 0), or a flat stretch of the band, lies within 0.05 eV of their edge, and the model leaves that out.", "Holes, at the zone-boundary point k = (0.5, 0, 0): the conductivity mass is 0.42, and α uses ⟨√m⟩² = 0.51. Summed over the polar modes, α is 1.30, and with a mean phonon of 27 meV the length √(ħ/2mω) is 16.8 Å. The polaron is bound by 35.1 meV, and its mass is 0.57. With the band's anisotropy, the coupling is taken to add to the polaron's mass as α = 1.61 would in a round band. By direction and band, the masses run from about 0.21 to 1.8 or more, so one mass stands for them only roughly. None of these numbers for the holes counts as a value, since the crystal may distort.", "With so narrow a calculated gap, ε∞ and a light band's mass can be far off, and the polarons' values with them.", "The remaining notes are on the crystal's structure and ground state.", "At its size, the gap in r²SCAN is typically 20 to 40% too narrow, by our tests, and can be under half the real one."]}, "run_times": {"this_property": ["r²SCAN DFPT Γ-point phonons, permittivity and Born charges with their ground state (11 atoms, 240 k-points, 810-point k-mesh for the density and further k-points of its own for the field's response): 7.7 min on 16 vCPUs (Intel Xeon).", "r²SCAN DFPT Γ-point phonons with their ground state (11 atoms, 750 k-points): 4.7 min on 16 vCPUs (Intel Xeon).", "r²SCAN single point with band energies, 4 runs (11 atoms, 120 k-points): from 16 s (bands at 14 k-points) to 50 s (bands at 56 k-points) on 4 vCPUs (Intel Xeon), summing to 2.4 min.", "Together these used 3.4 vCPU-hours."]}}